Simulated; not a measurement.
{"formula": "Sr2PbTe3", "space_group": "Immm", "property": "relaxed structure and formation energy", "method": {"name": "r²SCAN+rVV10", "program": "dft"}, "notes": ["A learned potential took the relaxation's first steps, and DFT finished it. No distortion of lower symmetry was looked for, except any that an order of spins or orbitals brings, so the crystal may be unstable against one.", "The values with spin–orbit coupling rest on a further run, with no atom moved. All the others leave it out. In our tests on four compounds of Pb, formation energies lay 0.12 eV per atom below measured enthalpies on average without the coupling, and 0.03 below with it.", "The hull is built from a list of measured and predicted phases of these elements, in the same method. Most of those were relaxed by a learned potential and then loosely by DFT, which in a few left the potential's cell as it was.", "Without spin–orbit coupling, which lowers free atoms of Tl, Pb, Bi and Po, the cohesive energy is too high.", "A label such as Te1 counts that element's sites, in the structure's order.", "The formation energy is relative to fcc Sr (ferromagnetic in r²SCAN+rVV10, unlike the real metal; the moments lower that metal by about 8 meV per Sr atom), fcc Pb and trigonal Te.", "Our list of phases has no other structure of this formula, so none was compared.", "Without spin–orbit coupling, the gap in r²SCAN+rVV10 of a compound of Pb, Bi or Po can be far wider than the real one, as it is in PbTe and Bi₂Te₃.", "With spin–orbit coupling a gap in r²SCAN+rVV10 is usually too narrow, so it needn't be nearer the real one than the gap without."], "values": {"formation_energy_eV_per_atom": -1.509, "energy_above_hull_meV_per_atom": 14, "cohesive_energy_eV_per_atom": 3.93, "band_gap_eV": 1.98, "gap_is_direct": true, "least_direct_gap_eV": 1.98, "density_g_per_cm3": 5.85, "volume_Å3_per_atom": 36.22, "magnetic_order": "none", "formation_energy_with_spin_orbit_eV_per_atom": -1.469, "band_gap_with_spin_orbit_eV": 1.55, "least_direct_gap_with_spin_orbit_eV": 1.63, "dimensions_of_bonding": 3, "is_polar": false, "nearest_neighbours_Å": {"Pb–Te": 3.29, "Sr–Te": 3.3}, "neighbours": {"Sr": "6 Te (2 at 3.30, 2 at 3.31 and 2 at 3.34 Å) [SrTe₆ octahedron]", "Pb": "6 Te (4 at 3.29 and 2 at 3.30 Å) [PbTe₆ octahedron]", "Te1": "2 Pb at 3.30 Å and 4 Sr at 3.31 Å", "Te2": "2 Pb at 3.29 Å and 4 Sr (2 at 3.30 and 2 at 3.34 Å)"}, "lowest_mixture_of_other_formulas": [{"formula": "SrTe", "space_group": "Fm-3m", "share_of_atoms": 0.667, "formation_energy_eV_per_atom": -2.04, "structure_is_from": "the Materials Project"}, {"formula": "PbTe", "space_group": "Fm-3m", "share_of_atoms": 0.333, "formation_energy_eV_per_atom": -0.489, "structure_is_from": "the Materials Project"}], "energy_above_that_mixture_meV_per_atom": 14}, "structure": {"cell": {"a": 4.678, "b": 6.607, "c": 14.062}, "sites": [["Sr", "4i", 0, 0, 0.3336], ["Pb", "2a", 0, 0, 0], ["Te", "2d", 0.5, 0, 0.5], ["Te", "4j", 0.5, 0, 0.1641]], "relaxed_in": "r²SCAN+rVV10", "before_relaxation": {"source": "a calculated one from the Alexandria database", "space_group": "Immm", "cell": {"a": 4.72, "b": 6.66, "c": 14.184}, "sites": [["Sr", "4i", 0, 0, 0.3338], ["Pb", "2a", 0, 0, 0], ["Te", "2d", 0.5, 0, 0.5], ["Te", "4j", 0.5, 0, 0.1645]]}}, "notes_on_the_results": {"notes": ["Through its 6 Te, Sr shares edges with 7 Sr and 5 Pb, and corners with 4 Sr (Sr–Te–Sr 179 to 180°) and 2 Pb. Through its 6 Te, Pb shares edges with 10 Sr and 2 Pb, and corners with 4 Sr and 2 Pb (Pb–Te–Pb 180°).", "The relaxed crystal is itself among the listed phases, one from Alexandria.", "No moments survive from a start with parallel spins.", "The band gap is direct, at the zone-boundary point k = (0.5, 0.5, 0). The valence bands are as high at the zone-boundary point k = (0.5, 0.5, 0.5), to within 0.01 eV. Here k is in the reciprocal axes of the conventional cell."], "on_the_method": {"known_error": "On compounds with a large volume per atom in our tests, it missed measured formation enthalpies by 0.06 eV per atom and volumes by 1.7% on average. Its competing phases and elements may have used any of our builds. Put on one zero, their energies agreed within 0.13 meV per atom in nine of ten, but about one magnetic run in fifty ended in another state."}}, "run_times": {"relaxation_and_ground_state": ["The learned potential PET-MAD, first guess at the structure, which DFT may not use (6 atoms): 11 s on 4 vCPUs (AMD EPYC).", "r²SCAN+rVV10 single point, 2 runs (6 atoms): 7 s (24 k-points) and 12 s (48 k-points, spin-polarised) on 4 vCPUs (Intel Xeon).", "r²SCAN+rVV10 relaxation (6 atoms, 48 k-points, 5 steps): 19 s on 4 vCPUs (Intel Xeon).", "r²SCAN+rVV10 relaxation (6 atoms, 200 k-points, 5 steps): 16 s on 16 vCPUs (Intel Xeon).", "r²SCAN+rVV10 single point with band energies, 4 runs (6 atoms, 48 k-points): from 13 s (bands at 30 k-points) to 20 s (bands at 79 k-points) on 4 vCPUs (Intel Xeon), summing to 60 s.", "r²SCAN+rVV10+SOC single point with band energies (6 atoms, 24 k-points, bands at 7 k-points): 14 s on 4 vCPUs (Intel Xeon).", "r²SCAN+rVV10+SOC single point with band energies (6 atoms, 24 k-points, with a search for the band edges over many further k-points): 15 s on 16 vCPUs (Intel Xeon).", "Together these used 16 vCPU-minutes."]}}